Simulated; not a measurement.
{"material": "bilayer Sb₂Se₃", "family": "van der Waals bilayers", "design": {"layer": "Sb2Se3"}, "joint": "bilayer Sb₂Se₃", "method": "Two layers in vacuum, at 0 K, with their atoms and lattice relaxed in r²SCAN+rVV10 (PAW, 500 eV, and 700 eV for the lattice). They are also pressed up to 1.2 Å closer and relaxed again, and the lower minimum is kept. Stiffnesses are those between the layers' centres of mass, with each plane of atoms free to move as a whole, and that for shear is the mean of two directions. The parted layers keep the joint's lattice. Where a crystal has two unlike gaps that alternate, only one is calculated. Band gaps are found on a k-mesh, where any spin–orbit shift is r²SCAN's, and any shift to HSE06 is interpolated from a mesh that may be coarser. Energies and forces have no spin–orbit coupling or dipole correction. No other stacking, magnetic order or charge-density wave is sought.", "check_against_measurements": {"summary": "Against the shear modes of few-layer graphene, hBN and 18 stacks of chalcogenides, measured by Raman scattering or pump and probe, the mean shear stiffness was 38% off in a change between two of them, and it met the check's bar only without Bi₂Te₃ (Zhao et al., 2014), which had been set aside beforehand. It was too low in every case, and by 26 to 62% in the tellurides, among them MnBi₂Te₄ (Bartram et al., 2022), the only magnet or ternary, and one crystal's softer direction was threefold off (Froehlicher et al., 2017). Against breathing modes the normal stiffness was too low in 17 of 20 crystals, and most of its error is from Bi₂Te₃ and MnBi₂Te₄, whose measurements others contradict. The gap was 0.15 Å wider on average than 26 bulk crystals' (Crystallography Open Database), or 0.08 Å without the four whose outermost atoms are pnictogens. The work of separation missed its bar, and at 0.19 J/m² off in a change did no better than predicting none.", "properties": {"shear stiffness": {"bar": "met", "least_change_taken_as_resolved": "40%"}, "normal stiffness": {"bar": "missed, with an error in a change of 76% on all 20 crystals, against a bar of 28%, and 104% for predicting no change", "least_change_taken_as_resolved": "80%"}, "gap between the layers": {"bar": "missed, with an error in a change of 0.33 Å, against a bar of 0.15, and 0.64 for predicting no change", "least_change_taken_as_resolved": "0.35 Å"}}, "failed": {"work of separation": "an error in a change of 0.19 J/m², against a bar of 0.10 and 0.19 for predicting no change"}}, "start": "The layers began as they lie in a library's structure of the crystal, which a learned potential had relaxed. The library doesn't list that structure as measured. Their gap began at 3.06 Å. Once relaxed, they were pressed 1.2 Å closer and relaxed again, which led to the same energy, within 0.002 J/m².", "spins": "The calculation has no spin polarisation.", "k_mesh": [16, 16], "values": {"normal_stiffness_GPa_per_nm": 41.6, "breathing_mode_per_cm": 20.2, "breathing_mode_share_of_rigid_motion": 0.99, "shear_stiffness_GPa_per_nm": 17.2, "shear_modes_per_cm": [13.0, 13.0], "gap_between_outermost_nuclei_angstrom": 2.832, "nearest_atoms": "Se–Se", "nearest_distance_angstrom": 3.66, "work_of_separation_J_per_m2": 0.307, "rigid_pull_angstrom_and_J_per_m2": [[-0.3545, 0.0385], [-0.1745, 0.008], [0.0055, 0.0], [0.1855, 0.0068], [0.3655, 0.0228], [0.5455, 0.0439], [0.7255, 0.0673], [0.9055, 0.0911], [1.0855, 0.114]], "one_layer_as_it_lies_in_the_joint": {"method": "HSE06 plus r²SCAN's spin–orbit shift", "band_gap_eV": 0.9}, "bilayer": {"method": "HSE06 plus r²SCAN's spin–orbit shift", "band_gap_eV": 0.58}}, "structure_before_relaxing": {"lattice_angstrom": [[4.1062, 0.0, 0.0], [-2.0531, 3.5561, 0.0], [0.0, 0.0, 32.4]], "symbols": ["Sb", "Se", "Se", "Sb", "Se", "Sb", "Se", "Se", "Sb", "Se"], "positions_angstrom": [[0.0, 0.0, 9.408], [2.053, 1.185, 7.88], [0.0, 2.371, 11.275], [2.053, 1.185, 13.142], [0.0, 0.0, 14.671], [2.053, 1.185, 19.258], [0.0, 2.371, 17.729], [0.0, 0.0, 21.125], [0.0, 2.371, 22.992], [2.053, 1.185, 24.52]], "layer": [0, 0, 0, 0, 0, 1, 1, 1, 1, 1]}, "structure": {"lattice_angstrom": [[4.0224, 0.0, 0.0], [-2.0112, 3.4835, 0.0], [0.0, 0.0, 32.4]], "symbols": ["Sb", "Se", "Se", "Sb", "Se", "Sb", "Se", "Se", "Sb", "Se"], "positions_angstrom": [[0.0, 0.0, 9.463], [2.011, 1.161, 7.923], [0.0, 2.322, 11.349], [2.011, 1.161, 13.232], [0.0, 0.0, 14.781], [2.011, 1.161, 19.163], [0.0, 2.322, 17.613], [0.0, 0.0, 21.046], [0.0, 2.322, 22.932], [2.011, 1.161, 24.472]], "layer": [0, 0, 0, 0, 0, 1, 1, 1, 1, 1]}, "run_times": ["r²SCAN+rVV10 relaxation of the lattice in the DFT code, 2 runs (10 atoms): 42 to 71 s each on 16 vCPUs (AMD EPYC).", "r²SCAN+rVV10 relaxation (10 atoms): 8 s on 16 vCPUs (AMD EPYC).", "r²SCAN+rVV10 relaxation, 2 runs (5 atoms): 52 s each on 4 vCPUs (AMD EPYC).", "r²SCAN+rVV10 single points, 6 runs (10 atoms): 101 to 445 s each on 16 vCPUs (AMD EPYC, Intel Xeon).", "r²SCAN+rVV10 band edges, 4 runs (5 to 10 atoms): 9 to 14 s each on 16 vCPUs (AMD EPYC, Intel Xeon).", "r²SCAN spin–orbit band edges, 2 runs (5 to 10 atoms): 32 to 165 s each on 16 vCPUs (AMD EPYC, Intel Xeon).", "HSE06 band edges, 2 runs (5 to 10 atoms): 17 to 36 s each on 16 vCPUs (AMD EPYC)."]}